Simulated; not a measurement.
{"formula": "Zr4MoZn3", "space_group": "P4/mmm", "property": "Bader charges", "method": {"name": "r²SCAN, with Bader's analysis of the density", "program": "our DFT code", "known_error": "In our tests on over 100 crystals, our DFT code's and VASP's mean charges of an element differed by 0.01 e in the median, and by about 0.3 e at most, in perchlorates, where our DFT code's match a calculation with all the electrons."}, "notes": ["Sites are numbered by element in the order of the structure's list, and are given only where an element's atoms differ by 0.05 e or more.", "A Bader charge is not an oxidation state: in a salt it's usually smaller, and in an alloy it also counts how the atoms share the space.", "Our own script averages the atoms' charges, and gives any maximum of the density on a bond between two like atoms of a non-metal or metalloid to those atoms.", "Electrons between the atoms, as in an electride, count as an atom's unless the density has a maximum there."], "values": {"mean_charges_e": {"Zr": 1.11, "Mo": -1.25, "Zn": -1.06}, "charges_of_unlike_sites_e": {"Zr1": 1.13, "Zr2": 1.08}, "mean_basin_volumes_Å3": {"Zr": 16.4, "Mo": 22.6, "Zn": 20.0}}, "structure": {"cell": {"a": 3.377, "c": 13.011}, "sites": [["Zr", "2g", 0, 0, 0.1205], ["Zr", "2g", 0, 0, 0.3743], ["Mo", "1c", 0.5, 0.5, 0], ["Zn", "1d", 0.5, 0.5, 0.5], ["Zn", "2h", 0.5, 0.5, 0.2488]], "relaxed_in": "r²SCAN", "starting_structure": "a calculated one from the Alexandria database"}, "ground_state": {"method": "r²SCAN", "program": "our DFT code", "energy_above_hull_meV_per_atom": 11, "magnetic_order": "none"}, "run_times": {"this_property": ["Our DFT code, r²SCAN single point with Bader charges (8 atoms, 576 k-points): 23 s on 4 vCPUs (AMD EPYC)."]}}